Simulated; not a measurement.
{"formula": "Sr2Pd6Sb", "space_group": "C2/m", "property": "Mössbauer parameters", "of": {"nucleus": "121Sb"}, "method": {"name": "r²SCAN", "program": "dft", "known_error": "In our tests its isomer shifts missed 16 measured ones by 0.5 mm/s on average, and its quadrupole couplings missed 83 measured ones of various elements, three of them Sb's, by 10% in the median."}, "notes": ["The parameters are for atoms at rest. Velocities are for the γ ray of 37.13 keV. The coupling is eQVzz, for the ground level's tabulated quadrupole moment Q of −543 mb (Stone, IAEA, INDC(NDS)-0833, 2021).", "The isomer shift is against InSb, from the density at the nucleus by a straight line that is fitted to the measured shifts of 16 sites. In our tests that line put InSb itself at +0.47 mm/s, and not at zero. How well it ranks similar crystals hasn't been tested.", "Spin–orbit coupling is left out, which can move the gradients at and beside Sb. In our tests it moved some heavy elements' by next to nothing, and Bi's in Bi₂Se₃ by over half."], "structure": {"cell": {"a": 10.213, "b": 5.831, "c": 6.301, "beta": 104.89}, "sites": [["Sr", "4i", 0.3621, 0, 0.1729], ["Pd", "4i", 0.1183, 0, 0.6771], ["Pd", "8j", 0.1425, 0.2613, 0.3198], ["Sb", "2a", 0, 0, 0]], "relaxed_in": "r²SCAN", "starting_structure": "a calculated one from the Alexandria database"}, "values": {"sites": {"Sb": {"isomer_shift_mm_per_s": 1.93, "quadrupole_coupling_mm_per_s": 3.52, "Vzz_1e21_V_per_m2": -8.02, "asymmetry": 0.7, "Vzz_axis": "at 19° to its shortest bond (to Pd)"}}}, "ground_state": {"method": "r²SCAN", "program": "dft", "energy_above_hull_meV_per_atom": 32, "magnetic_order": "none"}, "notes_on_the_results": {"notes": ["By Löwdin's projections, Sb's valence shell holds 1.43 s and 3.30 p electrons, of which the p orbital along the axis of Vzz holds 1.14 electrons, and the two across it 1.08 each on average. These counts move charge from anions to cations, so they compare only between sites with like neighbours, and to about 0.03 electron. In our tests an imbalance of under 0.2 electron followed the gradient poorly. In a few test crystals an s electron was worth about −19 mm/s of shift, and a p electron +1."]}, "run_times": {"this_property": ["r²SCAN single point with electric field gradients, 2 runs (9 atoms): 21 s (1,080 k-points) and 36 s (2,156 k-points) on 16 vCPUs (AMD EPYC).", "r²SCAN single point (9 atoms, 540 k-points): 19 s on 16 vCPUs (AMD EPYC).", "Together these used 20 vCPU-minutes."]}}